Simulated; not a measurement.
{"material": "amorphous AlN on InGaAs₂", "family": "amorphous insulators on silicon, germanium and other cubic channels", "design": {"channel": "InGaAs2", "host": "Al", "guest": null, "share": 0.4, "nitrogen": 1}, "what": "one periodic stack of amorphous AlN and InGaAs₂(001), with two interfaces", "formula": "Al101Ga24In24As40N109", "method": "A stack is periodic, with two abrupt interfaces on InGaAs₂(001), and has no native oxide, interlayer, hydrogen or fixed charge. Both of the channel's faces end in Ga and In. The insulator has just enough extra anions to take the electrons of the faces' cut bonds. The channel is an unstrained, ordered cell of eight atoms, and not a random alloy. The insulator was melted and quenched between the faces by the learned potential PET-MAD, with every mass set to 25 u, under restraints that keep the channel whole, its back bonds free of anions, the anions apart and the film unpolarised. Then r²SCAN relaxed it for up to about eight steps at one k-point, with the channel's inner planes held, and lined up the two sides by the potentials at their atoms. The insulator's edges are medians over 6 cells of the glass alone, which PET-MAD quenched and r²SCAN relaxed. They are from PBE0 with 1/ε∞ of exact exchange, in one snapshot of PET-MAD's zero-point and 300 K vibrations. The channel's edges are HSE06's at r²SCAN's lattice, with the valence edge raised as spin–orbit coupling raises r²SCAN's. The code is our DFT code, but for the channel's lattice and spin–orbit shift and the glass's ε∞, which are VASP's.", "check_against_measurements": {"summary": "This method failed its check, against internal photoemission from one group on 12 channels and photoemission from seven groups on silicon. Between channels, a change in the insulator's conduction edge over the channel's valence edge was 0.68 eV off (root mean square), where 0.5 was allowed and predicting no change gives 0.70. A change of insulator was 0.69 eV off for electrons, against 0.64, and 0.87 for holes, against 0.92. Without silica, both were about twice as far off as predicting no change. Against internal photoemission, the conduction edges of insulators other than silica lay 0.5 eV too low on silicon, on average, and 0.5 eV too high on germanium. Barriers for holes were 0.7 eV too high on average, and Al₂O₃'s and HfO₂'s on silicon 0.9 to 2.3 eV too high. Nine of the alloy channels weren't compared, SiGe among them. The channel's gap, which the barrier for electrons subtracts, is unchecked, as are the density, the permittivity and the bonds.", "properties": {}}, "caveats": ["The potential feels no long-range field, and it sets where the ions near the interface end up, and so the interface's dipole. Melting eight pairs again in r²SCAN moved their mean barriers by up to 0.7 eV, and the standard errors leave that out.", "A stack has a gap if r²SCAN gives it over 0.3 eV at its one k-point. The others are averaged in, and the mean is unsound if they are the majority.", "By our own rule, a cell is partly crystallised if its cations' strongest Bragg peak is over half a perfect crystal's. Glassy ones have 0.15 to 0.4 of it, and some lie between.", "The hybrid's gaps of these glasses can miss those of real films by about 2 eV either way. Silica's is 9.9 eV against a measured 8.9 (Afanas'ev and Stesmans, 2000)."], "this_stack": {"electron_barrier_ev": 1.741, "hole_barrier_ev": 1.377, "r2scan_gap_at_one_k_point_ev": 1.02}, "mean_of_all_stacks": {"electron_barrier_ev": 1.973, "hole_barrier_ev": 1.145, "percent_with_a_gap": 90.0}, "partly_crystallised": false, "strongest_bragg_peak_of_the_cations": 0.264, "mean_atom_of_the_channel_faces": {"bonds_to_insulator_anions": 1.625, "bonds_to_insulator_cations": 0.438, "bonds_along_the_face": 0.0, "share_with_under_four_bonds": 0.438}, "largest_force_left_ev_angstrom": 0.118, "quench_ps": 13.8, "structure_from_learned_potential": {"lattice_angstrom": [[11.782, 0.0, 0.0], [0.0, 11.782, 0.0], [0.0, 0.0, 34.95]], "sites_fractional": [["Ga", 0.9902, 0.9977, 0.4179], ["In", 0.2743, 0.2793, 0.432], ["Ga", 0.9582, 0.4929, 0.4266], ["In", 0.2671, 0.7784, 0.4169], ["Ga", 0.4794, 0.9902, 0.4216], ["In", 0.8252, 0.3005, 0.4258], ["Ga", 0.4779, 0.4713, 0.4122], ["In", 0.7641, 0.7814, 0.4385], ["As", 0.1148, 0.3791, 0.3869], ["As", 0.3828, 0.1394, 0.3803], ["As", 0.1092, 0.8726, 0.3764], ["As", 0.3893, 0.6305, 0.3776], ["As", 0.6273, 0.3622, 0.3824], ["As", 0.8872, 0.1363, 0.3776], ["As", 0.614, 0.8678, 0.3838], ["As", 0.8752, 0.6414, 0.3846], ["Ga", 0.0074, 0.2541, 0.3379], ["In", 0.2525, 0.007, 0.3385], ["Ga", 0.995, 0.7444, 0.3375], ["In", 0.2453, 0.4977, 0.3392], ["Ga", 0.5017, 0.2491, 0.3373], ["In", 0.7461, 0.999, 0.3402], ["Ga", 0.5086, 0.7531, 0.3369], ["In", 0.7506, 0.506, 0.3403], ["As", 0.1151, 0.125, 0.295], ["As", 0.385, 0.375, 0.295], ["As", 0.1151, 0.625, 0.295], ["As", 0.385, 0.875, 0.295], ["As", 0.6151, 0.125, 0.295], ["As", 0.885, 0.375, 0.295], ["As", 0.6151, 0.625, 0.295], ["As", 0.885, 0.875, 0.295], ["Ga", 0.0, 0.0, 0.2528], ["In", 0.25, 0.25, 0.2528], ["Ga", 0.0, 0.5, 0.2528], ["In", 0.25, 0.75, 0.2528], ["Ga", 0.5, 0.0, 0.2528], ["In", 0.75, 0.25, 0.2528], ["Ga", 0.5, 0.5, 0.2528], ["In", 0.75, 0.75, 0.2528], ["As", 0.1151, 0.375, 0.2107], ["As", 0.385, 0.125, 0.2107], ["As", 0.1151, 0.875, 0.2107], ["As", 0.385, 0.625, 0.2107], ["As", 0.6151, 0.375, 0.2107], ["As", 0.885, 0.125, 0.2107], ["As", 0.6151, 0.875, 0.2107], ["As", 0.885, 0.625, 0.2107], ["Ga", 0.0, 0.25, 0.1686], ["In", 0.25, 0.0, 0.1686], ["Ga", 0.0, 0.75, 0.1686], ["In", 0.25, 0.5, 0.1686], ["Ga", 0.5, 0.25, 0.1686], ["In", 0.75, 0.0, 0.1686], ["Ga", 0.5, 0.75, 0.1686], ["In", 0.75, 0.5, 0.1686], ["As", 0.1151, 0.125, 0.1264], ["As", 0.385, 0.375, 0.1264], ["As", 0.1151, 0.625, 0.1264], ["As", 0.385, 0.875, 0.1264], ["As", 0.6151, 0.125, 0.1264], ["As", 0.885, 0.375, 0.1264], ["As", 0.6151, 0.625, 0.1264], ["As", 0.885, 0.875, 0.1264], ["Ga", 0.9963, 0.0042, 0.0849], ["In", 0.2536, 0.2473, 0.0833], ["Ga", 0.9938, 0.5029, 0.0851], ["In", 0.259, 0.7415, 0.0849], ["Ga", 0.5022, 0.0036, 0.0838], ["In", 0.7552, 0.244, 0.0813], ["Ga", 0.4975, 0.504, 0.0851], ["In", 0.7411, 0.7543, 0.0825], ["As", 0.1118, 0.3805, 0.042], ["As", 0.3925, 0.1287, 0.0365], ["As", 0.1149, 0.8705, 0.0459], ["As", 0.4097, 0.6445, 0.0419], ["As", 0.6071, 0.3728, 0.0426], ["As", 0.8896, 0.115, 0.0355], ["As", 0.6248, 0.9014, 0.04], ["As", 0.8734, 0.6162, 0.0408], ["Ga", 0.0477, 0.2155, 0.0038], ["In", 0.2255, 0.017, 0.0052], ["Ga", 0.9654, 0.7761, 0.0095], ["In", 0.2827, 0.4918, 0.0159], ["Ga", 0.4756, 0.2905, 0.9931], ["In", 0.7794, 0.9695, 0.9826], ["Ga", 0.5146, 0.8329, 0.9849], ["In", 0.7285, 0.4954, 0.9967], ["N", 0.9567, 0.7396, 0.6101], ["N", 0.1839, 0.2693, 0.7618], ["Al", 0.0491, 0.9954, 0.6894], ["N", 0.3026, 0.2573, 0.9048], ["Al", 0.768, 0.6062, 0.7197], ["Al", 0.1816, 0.7592, 0.6819], ["N", 0.9333, 0.6211, 0.817], ["N", 0.7235, 0.4719, 0.7417], ["N", 0.2584, 0.9849, 0.7579], ["N", 0.7274, 0.9677, 0.5134], ["N", 0.4835, 0.7485, 0.6447], ["N", 0.5468, 0.2967, 0.9407], ["N", 0.1009, 0.2771, 0.4945], ["Al", 0.7982, 0.384, 0.861], ["N", 0.5787, 0.047, 0.4601], ["Al", 0.9504, 0.1169, 0.7396], ["N", 0.5119, 0.219, 0.607], ["N", 0.1299, 0.6792, 0.5585], ["Al", 0.8198, 0.7238, 0.7952], ["N", 0.2393, 0.1557, 0.8242], ["N", 0.9324, 0.9891, 0.6521], ["N", 0.5727, 0.27, 0.5084], ["Al", 0.7371, 0.2783, 0.5144], ["Al", 0.9542, 0.4564, 0.9273], ["N", 0.7882, 0.7602, 0.8873], ["N", 0.5004, 0.3182, 0.7417], ["N", 0.7237, 0.1024, 0.9412], ["Al", 0.3338, 0.9123, 0.9185], ["Al", 0.4852, 0.1436, 0.4893], ["N", 0.2469, 0.4055, 0.692], ["Al", 0.2208, 0.9084, 0.6238], ["N", 0.7058, 0.6503, 0.4766], ["N", 0.5845, 0.1552, 0.6915], ["N", 0.1451, 0.1424, 0.9707], ["N", 0.6387, 0.8652, 0.9516], ["Al", 0.5649, 0.2118, 0.7756], ["Al", 0.0966, 0.455, 0.871], ["N", 0.5341, 0.7269, 0.8847], ["Al", 0.9357, 0.1488, 0.6514], ["N", 0.4487, 0.1065, 0.7655], ["N", 0.9639, 0.0599, 0.5322], ["Al", 0.4914, 0.4625, 0.9397], ["Al", 0.2397, 0.0095, 0.8436], ["Al", 0.9927, 0.1631, 0.4906], ["Al", 0.4621, 0.4097, 0.7862], ["Al", 0.7335, 0.8184, 0.7161], ["N", 0.1155, 0.4295, 0.9232], ["Al", 0.6951, 0.4994, 0.5729], ["Al", 0.5792, 0.9982, 0.6985], ["Al", 0.9665, 0.9026, 0.6085], ["Al", 0.6336, 0.71, 0.6526], ["Al", 0.7063, 0.2632, 0.9341], ["Al", 0.5627, 0.3594, 0.6244], ["N", 0.4374, 0.9264, 0.6932], ["Al", 0.8224, 0.2549, 0.599], ["Al", 0.0547, 0.9362, 0.8822], ["N", 0.8402, 0.7313, 0.7429], ["N", 0.0417, 0.7894, 0.8984], ["N", 0.6574, 0.9934, 0.8729], ["Al", 0.4665, 0.3855, 0.503], ["N", 0.6171, 0.9776, 0.6431], ["Al", 0.5661, 0.6695, 0.4994], ["N", 0.8164, 0.8918, 0.8092], ["N", 0.6406, 0.3978, 0.6697], ["Al", 0.8166, 0.2222, 0.7888], ["N", 0.2125, 0.7509, 0.6296], ["Al", 0.0729, 0.3495, 0.6049], ["Al", 0.6538, 0.7485, 0.9169], ["N", 0.0329, 0.8066, 0.5105], ["N", 0.673, 0.9455, 0.7362], ["Al", 0.2064, 0.1445, 0.9229], ["Al", 0.3616, 0.6459, 0.7787], ["Al", 0.8631, 0.6128, 0.8698], ["N", 0.775, 0.1877, 0.6456], ["N", 0.9573, 0.1455, 0.7943], ["Al", 0.7712, 0.9407, 0.6384], ["Al", 0.9472, 0.0018, 0.8205], ["N", 0.4642, 0.5368, 0.7507], ["Al", 0.5781, 0.4398, 0.7193], ["Al", 0.7008, 0.4718, 0.795], ["N", 0.8169, 0.905, 0.5879], ["Al", 0.5017, 0.0266, 0.8605], ["N", 0.0344, 0.1686, 0.6957], ["Al", 0.9795, 0.7164, 0.5501], ["Al", 0.7156, 0.2432, 0.6916], ["N", 0.8521, 0.5695, 0.6768], ["Al", 0.4048, 0.9389, 0.7754], ["Al", 0.5633, 0.6712, 0.7592], ["N", 0.2295, 0.3123, 0.6209], ["N", 0.3999, 0.9346, 0.8316], ["N", 0.2041, 0.0056, 0.8986], ["Al", 0.345, 0.0169, 0.5576], ["N", 0.3739, 0.5239, 0.9071], ["N", 0.4526, 0.0304, 0.9158], ["Al", 0.4216, 0.4899, 0.5652], ["Al", 0.6076, 0.9961, 0.9251], ["N", 0.7392, 0.1815, 0.5607], ["N", 0.0826, 0.5098, 0.6372], ["Al", 0.6109, 0.1321, 0.6388], ["Al", 0.4399, 0.767, 0.7019], ["N", 0.8638, 0.9392, 0.4496], ["Al", 0.2854, 0.1409, 0.7698], ["N", 0.5551, 0.4542, 0.5857], ["N", 0.6863, 0.139, 0.8007], ["N", 0.0535, 0.4362, 0.5605], ["Al", 0.9894, 0.7832, 0.7363], ["Al", 0.5767, 0.9463, 0.5091], ["N", 0.9, 0.8433, 0.9691], ["Al", 0.1512, 0.8541, 0.545], ["Al", 0.2706, 0.4022, 0.9291], ["Al", 0.0966, 0.6612, 0.6133], ["Al", 0.4175, 0.7822, 0.8505], ["N", 0.343, 0.3952, 0.8232], ["N", 0.9802, 0.5427, 0.4799], ["N", 0.2684, 0.7032, 0.4733], ["N", 0.9351, 0.4526, 0.8724], ["N", 0.7403, 0.2488, 0.8788], ["N", 0.884, 0.5995, 0.9271], ["Al", 0.9549, 0.4604, 0.8177], ["Al", 0.9004, 0.4734, 0.5621], ["Al", 0.3305, 0.2508, 0.5852], ["N", 0.4256, 0.636, 0.8272], ["N", 0.2351, 0.1453, 0.56], ["N", 0.3899, 0.4253, 0.4543], ["N", 0.7688, 0.8038, 0.6642], ["N", 0.1034, 0.7646, 0.771], ["N", 0.8308, 0.3757, 0.8041], ["Al", 0.1892, 0.532, 0.5594], ["N", 0.9979, 0.427, 0.724], ["N", 0.3845, 0.806, 0.9568], ["Al", 0.3334, 0.5341, 0.8535], ["Al", 0.2409, 0.0217, 0.4733], ["N", 0.343, 0.926, 0.4445], ["N", 0.4657, 0.5494, 0.5149], ["N", 0.1041, 0.9446, 0.588], ["Al", 0.3481, 0.6743, 0.6338], ["Al", 0.4037, 0.6903, 0.9177], ["N", 0.2674, 0.9272, 0.5199], ["N", 0.3535, 0.3488, 0.5429], ["Al", 0.5911, 0.6238, 0.8471], ["N", 0.7138, 0.5222, 0.8677], ["N", 0.0784, 0.0384, 0.4632], ["Al", 0.214, 0.407, 0.7909], ["Al", 0.1257, 0.9152, 0.775], ["N", 0.4878, 0.0609, 0.5365], ["N", 0.8115, 0.4148, 0.6023], ["N", 0.5943, 0.3591, 0.8101], ["N", 0.0906, 0.3785, 0.8229], ["Al", 0.4711, 0.9081, 0.6372], ["Al", 0.7148, 0.988, 0.7831], ["Al", 0.3386, 0.2539, 0.8493], ["Al", 0.8572, 0.3854, 0.7397], ["N", 0.4834, 0.1855, 0.858], ["Al", 0.4519, 0.1952, 0.9114], ["N", 0.9045, 0.0066, 0.8738], ["N", 0.3575, 0.9582, 0.6063], ["Al", 0.0065, 0.5363, 0.6855], ["Al", 0.1639, 0.7174, 0.8816], ["N", 0.9873, 0.2141, 0.6044], ["Al", 0.8207, 0.5676, 0.4992], ["Al", 0.7587, 0.496, 0.6438], ["N", 0.4382, 0.7776, 0.7593], ["Al", 0.7817, 0.896, 0.8615], ["N", 0.3247, 0.1643, 0.4783], ["Al", 0.8, 0.7332, 0.5897], ["Al", 0.2432, 0.2429, 0.517], ["Al", 0.7823, 0.0965, 0.89], ["N", 0.0979, 0.9521, 0.8279], ["N", 0.6699, 0.6408, 0.7996], ["N", 0.3124, 0.6627, 0.692], ["Al", 0.3309, 0.5564, 0.483], ["N", 0.3171, 0.1508, 0.6964], ["N", 0.5053, 0.8082, 0.5028], ["Al", 0.2979, 0.5295, 0.7209], ["N", 0.8026, 0.3893, 0.9461], ["N", 0.7042, 0.6264, 0.613], ["N", 0.6259, 0.6896, 0.7099], ["N", 0.2292, 0.5538, 0.7699], ["Al", 0.8998, 0.715, 0.6608], ["N", 0.8263, 0.1946, 0.4769], ["N", 0.1832, 0.925, 0.6773], ["Al", 0.623, 0.2382, 0.8437], ["N", 0.3702, 0.404, 0.9734], ["N", 0.818, 0.2317, 0.7342], ["Al", 0.4527, 0.1894, 0.7165], ["N", 0.8525, 0.6304, 0.5495], ["Al", 0.2663, 0.2643, 0.6693], ["N", 0.6139, 0.5698, 0.9484], ["N", 0.1739, 0.5883, 0.8516], ["Al", 0.358, 0.831, 0.4896], ["Al", 0.1028, 0.3128, 0.719], ["Al", 0.2985, 0.9967, 0.7038], ["Al", 0.7471, 0.0463, 0.4692], ["Al", 0.0988, 0.2248, 0.8061], ["Al", 0.575, 0.1818, 0.5572], ["Al", 0.1072, 0.6403, 0.8004], ["N", 0.312, 0.5434, 0.6008], ["Al", 0.7407, 0.5226, 0.9217], ["N", 0.0343, 0.7055, 0.6907], ["Al", 0.2327, 0.4626, 0.6408], ["Al", 0.9737, 0.9412, 0.4919], ["Al", 0.0735, 0.4257, 0.5049], ["N", 0.9989, 0.9572, 0.7388], ["Al", 0.1262, 0.6595, 0.4966], ["N", 0.201, 0.516, 0.5072], ["N", 0.7795, 0.4319, 0.5259], ["Al", 0.078, 0.0984, 0.5704], ["Al", 0.9116, 0.7557, 0.9252], ["N", 0.3038, 0.7797, 0.8873], ["Al", 0.8092, 0.0287, 0.5508]]}, "structure_after_r2scan": {"lattice_angstrom": [[11.782, 0.0, 0.0], [0.0, 11.782, 0.0], [0.0, 0.0, 34.95]], "sites_fractional": [["Ga", 0.9894, 0.9897, 0.4178], ["In", 0.2687, 0.2743, 0.4338], ["Ga", 0.9779, 0.5058, 0.4229], ["In", 0.2692, 0.776, 0.417], ["Ga", 0.4797, 0.9879, 0.4215], ["In", 0.7631, 0.2452, 0.4226], ["Ga", 0.4718, 0.4708, 0.4137], ["In", 0.7594, 0.7773, 0.4416], ["As", 0.1122, 0.3745, 0.3867], ["As", 0.3807, 0.1387, 0.3809], ["As", 0.109, 0.8682, 0.3767], ["As", 0.3886, 0.6277, 0.3772], ["As", 0.6209, 0.3663, 0.3809], ["As", 0.8888, 0.1274, 0.3756], ["As", 0.613, 0.8632, 0.3845], ["As", 0.8748, 0.6448, 0.3845], ["Ga", 0.0047, 0.255, 0.337], ["In", 0.2512, 0.005, 0.3391], ["Ga", 0.9954, 0.7443, 0.3365], ["In", 0.2432, 0.4961, 0.3391], ["Ga", 0.4959, 0.2441, 0.3363], ["In", 0.7418, 0.9924, 0.3396], ["Ga", 0.508, 0.7526, 0.3367], ["In", 0.7546, 0.5073, 0.3397], ["As", 0.1151, 0.125, 0.295], ["As", 0.385, 0.375, 0.295], ["As", 0.1151, 0.625, 0.295], ["As", 0.385, 0.875, 0.295], ["As", 0.6151, 0.125, 0.295], ["As", 0.885, 0.375, 0.295], ["As", 0.6151, 0.625, 0.295], ["As", 0.885, 0.875, 0.295], ["Ga", 0.0, 0.0, 0.2528], ["In", 0.25, 0.25, 0.2528], ["Ga", 0.0, 0.5, 0.2528], ["In", 0.25, 0.75, 0.2528], ["Ga", 0.5, 0.0, 0.2528], ["In", 0.75, 0.25, 0.2528], ["Ga", 0.5, 0.5, 0.2528], ["In", 0.75, 0.75, 0.2528], ["As", 0.1151, 0.375, 0.2107], ["As", 0.385, 0.125, 0.2107], ["As", 0.1151, 0.875, 0.2107], ["As", 0.385, 0.625, 0.2107], ["As", 0.6151, 0.375, 0.2107], ["As", 0.885, 0.125, 0.2107], ["As", 0.6151, 0.875, 0.2107], ["As", 0.885, 0.625, 0.2107], ["Ga", 0.0, 0.25, 0.1686], ["In", 0.25, 0.0, 0.1686], ["Ga", 0.0, 0.75, 0.1686], ["In", 0.25, 0.5, 0.1686], ["Ga", 0.5, 0.25, 0.1686], ["In", 0.75, 0.0, 0.1686], ["Ga", 0.5, 0.75, 0.1686], ["In", 0.75, 0.5, 0.1686], ["As", 0.1151, 0.125, 0.1264], ["As", 0.385, 0.375, 0.1264], ["As", 0.1151, 0.625, 0.1264], ["As", 0.385, 0.875, 0.1264], ["As", 0.6151, 0.125, 0.1264], ["As", 0.885, 0.375, 0.1264], ["As", 0.6151, 0.625, 0.1264], ["As", 0.885, 0.875, 0.1264], ["Ga", 0.9977, 0.0026, 0.0842], ["In", 0.2522, 0.2476, 0.0827], ["Ga", 0.995, 0.5014, 0.0848], ["In", 0.2599, 0.7411, 0.0845], ["Ga", 0.503, 0.0019, 0.0835], ["In", 0.7558, 0.2424, 0.0811], ["Ga", 0.498, 0.5033, 0.0842], ["In", 0.7428, 0.7529, 0.0824], ["As", 0.111, 0.3799, 0.0404], ["As", 0.3907, 0.1262, 0.036], ["As", 0.1142, 0.8676, 0.045], ["As", 0.4116, 0.6455, 0.041], ["As", 0.6057, 0.3683, 0.0423], ["As", 0.8881, 0.112, 0.035], ["As", 0.6247, 0.897, 0.0398], ["As", 0.8725, 0.6121, 0.0402], ["Ga", 0.0459, 0.2135, 0.0028], ["In", 0.223, 0.0141, 0.004], ["Ga", 0.9637, 0.7728, 0.0091], ["In", 0.2835, 0.4919, 0.0147], ["Ga", 0.4738, 0.2863, 0.9925], ["In", 0.7804, 0.9638, 0.9817], ["Ga", 0.5145, 0.8246, 0.9844], ["In", 0.7283, 0.489, 0.9958], ["N", 0.9578, 0.7304, 0.6088], ["N", 0.1826, 0.261, 0.7601], ["Al", 0.0457, 0.9859, 0.6891], ["N", 0.3026, 0.252, 0.9039], ["Al", 0.7687, 0.5994, 0.7189], ["Al", 0.1825, 0.7546, 0.6818], ["N", 0.9323, 0.6134, 0.8165], ["N", 0.7236, 0.466, 0.7412], ["N", 0.2575, 0.9788, 0.7573], ["N", 0.7275, 0.9551, 0.5137], ["N", 0.4854, 0.7432, 0.644], ["N", 0.546, 0.2905, 0.9403], ["N", 0.1046, 0.2715, 0.4923], ["Al", 0.7972, 0.3778, 0.8602], ["N", 0.5819, 0.0446, 0.4597], ["Al", 0.9412, 0.1014, 0.7396], ["N", 0.5091, 0.2117, 0.6071], ["N", 0.134, 0.6759, 0.5583], ["Al", 0.8201, 0.7168, 0.7947], ["N", 0.2385, 0.1501, 0.8234], ["N", 0.9295, 0.9799, 0.6515], ["N", 0.569, 0.2642, 0.5085], ["Al", 0.7318, 0.2732, 0.5151], ["Al", 0.9542, 0.4503, 0.9263], ["N", 0.7887, 0.7544, 0.8865], ["N", 0.5017, 0.3115, 0.7418], ["N", 0.7233, 0.0967, 0.9406], ["Al", 0.3331, 0.9055, 0.918], ["Al", 0.4846, 0.1374, 0.4894], ["N", 0.2869, 0.4121, 0.6866], ["Al", 0.2202, 0.9039, 0.6241], ["N", 0.6981, 0.6389, 0.4754], ["N", 0.5833, 0.1485, 0.6908], ["N", 0.1441, 0.1412, 0.9698], ["N", 0.6389, 0.8591, 0.9514], ["Al", 0.5646, 0.2053, 0.7755], ["Al", 0.0975, 0.4483, 0.8698], ["N", 0.5347, 0.7208, 0.884], ["Al", 0.931, 0.1388, 0.6508], ["N", 0.4488, 0.0993, 0.7653], ["N", 0.963, 0.0556, 0.5311], ["Al", 0.4918, 0.4564, 0.9391], ["Al", 0.2392, 0.0037, 0.843], ["Al", 0.9959, 0.1575, 0.4892], ["Al", 0.4633, 0.4038, 0.7856], ["Al", 0.7354, 0.8112, 0.7154], ["N", 0.1157, 0.4236, 0.9222], ["Al", 0.6891, 0.4889, 0.5739], ["Al", 0.5797, 0.9922, 0.6978], ["Al", 0.9654, 0.8942, 0.6083], ["Al", 0.6351, 0.7041, 0.6518], ["Al", 0.7061, 0.2574, 0.9337], ["Al", 0.5578, 0.3517, 0.6256], ["N", 0.4372, 0.9229, 0.6922], ["Al", 0.8211, 0.2482, 0.5988], ["Al", 0.0551, 0.93, 0.8816], ["N", 0.8412, 0.7234, 0.7424], ["N", 0.0428, 0.7831, 0.8977], ["N", 0.657, 0.9868, 0.8726], ["Al", 0.4625, 0.3785, 0.5035], ["N", 0.6177, 0.9702, 0.6424], ["Al", 0.5612, 0.6619, 0.4995], ["N", 0.8158, 0.8861, 0.8086], ["N", 0.641, 0.3909, 0.6697], ["Al", 0.815, 0.2155, 0.7885], ["N", 0.2126, 0.7469, 0.6294], ["Al", 0.0708, 0.345, 0.6051], ["Al", 0.6545, 0.7462, 0.9156], ["N", 0.0389, 0.8019, 0.5103], ["N", 0.676, 0.9398, 0.7352], ["Al", 0.2056, 0.1399, 0.922], ["Al", 0.3644, 0.6404, 0.7784], ["Al", 0.8632, 0.6054, 0.8689], ["N", 0.7732, 0.1813, 0.6451], ["N", 0.9557, 0.1377, 0.7934], ["Al", 0.7705, 0.9312, 0.6376], ["Al", 0.9463, 0.9951, 0.8203], ["N", 0.4673, 0.5325, 0.75], ["Al", 0.5781, 0.4327, 0.7188], ["Al", 0.7008, 0.4662, 0.7944], ["N", 0.8178, 0.8955, 0.587], ["Al", 0.5007, 0.0204, 0.8604], ["N", 0.025, 0.1534, 0.6961], ["Al", 0.9825, 0.7099, 0.5497], ["Al", 0.7134, 0.2369, 0.6911], ["N", 0.8534, 0.5621, 0.6762], ["Al", 0.4038, 0.9333, 0.7752], ["Al", 0.5655, 0.6664, 0.7583], ["N", 0.2253, 0.3057, 0.621], ["N", 0.3986, 0.9289, 0.8315], ["N", 0.2032, 0.0001, 0.898], ["Al", 0.3449, 0.0115, 0.5577], ["N", 0.3753, 0.5177, 0.906], ["N", 0.4523, 0.0239, 0.9154], ["Al", 0.4188, 0.4841, 0.5653], ["Al", 0.6073, 0.9901, 0.9248], ["N", 0.7369, 0.1738, 0.5604], ["N", 0.0849, 0.5018, 0.6366], ["Al", 0.611, 0.1245, 0.6384], ["Al", 0.4406, 0.7649, 0.7013], ["N", 0.8646, 0.9322, 0.4501], ["Al", 0.2854, 0.1339, 0.7692], ["N", 0.5496, 0.4459, 0.5869], ["N", 0.6855, 0.1319, 0.8005], ["N", 0.0492, 0.4289, 0.5591], ["Al", 0.9904, 0.7742, 0.736], ["Al", 0.5768, 0.9406, 0.5106], ["N", 0.9014, 0.8378, 0.9679], ["Al", 0.1518, 0.8555, 0.5465], ["Al", 0.2708, 0.3968, 0.9283], ["Al", 0.0997, 0.6548, 0.6134], ["Al", 0.4174, 0.7761, 0.85], ["N", 0.3429, 0.3883, 0.8219], ["N", 0.9503, 0.4994, 0.4745], ["N", 0.2797, 0.7004, 0.4734], ["N", 0.9354, 0.4437, 0.8716], ["N", 0.7401, 0.2429, 0.8785], ["N", 0.8838, 0.5928, 0.9258], ["Al", 0.9544, 0.4536, 0.8173], ["Al", 0.8963, 0.4682, 0.5618], ["Al", 0.3249, 0.2458, 0.5852], ["N", 0.4262, 0.6297, 0.8268], ["N", 0.2328, 0.1388, 0.5597], ["N", 0.3848, 0.418, 0.4547], ["N", 0.7703, 0.7953, 0.6635], ["N", 0.1043, 0.7572, 0.771], ["N", 0.8311, 0.3694, 0.8029], ["Al", 0.1847, 0.5234, 0.5577], ["N", 0.9968, 0.4121, 0.7214], ["N", 0.3853, 0.7981, 0.9556], ["Al", 0.3336, 0.5271, 0.8524], ["Al", 0.2411, 0.0164, 0.4733], ["N", 0.3444, 0.9224, 0.4444], ["N", 0.4613, 0.5421, 0.5149], ["N", 0.1021, 0.9413, 0.5883], ["Al", 0.3483, 0.671, 0.6338], ["Al", 0.404, 0.6831, 0.9168], ["N", 0.2675, 0.9225, 0.5196], ["N", 0.3475, 0.3447, 0.5424], ["Al", 0.5919, 0.6182, 0.8466], ["N", 0.7141, 0.5161, 0.8671], ["N", 0.0785, 0.033, 0.4624], ["Al", 0.2146, 0.4003, 0.7886], ["Al", 0.1248, 0.9082, 0.7746], ["N", 0.4875, 0.0547, 0.5363], ["N", 0.8108, 0.4073, 0.6023], ["N", 0.5949, 0.3525, 0.8098], ["N", 0.0907, 0.373, 0.8212], ["Al", 0.4709, 0.9021, 0.6367], ["Al", 0.7143, 0.9816, 0.7826], ["Al", 0.3385, 0.2479, 0.8484], ["Al", 0.8552, 0.3773, 0.7396], ["N", 0.4829, 0.1793, 0.8577], ["Al", 0.4513, 0.1885, 0.9109], ["N", 0.9037, 0.0005, 0.8734], ["N", 0.3567, 0.9505, 0.6057], ["Al", 0.0076, 0.5269, 0.6847], ["Al", 0.164, 0.7103, 0.881], ["N", 0.9853, 0.2073, 0.6044], ["Al", 0.8111, 0.5526, 0.498], ["Al", 0.759, 0.4882, 0.6437], ["N", 0.4408, 0.7732, 0.7591], ["Al", 0.7819, 0.8902, 0.8608], ["N", 0.3249, 0.1576, 0.4784], ["Al", 0.8014, 0.7231, 0.5879], ["Al", 0.2425, 0.2358, 0.517], ["Al", 0.7805, 0.0899, 0.8894], ["N", 0.0968, 0.9466, 0.8274], ["N", 0.6702, 0.635, 0.7991], ["N", 0.315, 0.6654, 0.6918], ["Al", 0.3272, 0.5489, 0.4828], ["N", 0.3155, 0.148, 0.6962], ["N", 0.5077, 0.8034, 0.5037], ["Al", 0.3112, 0.5298, 0.7192], ["N", 0.8031, 0.3833, 0.9457], ["N", 0.7056, 0.6181, 0.612], ["N", 0.6281, 0.6841, 0.7092], ["N", 0.2326, 0.5472, 0.7681], ["Al", 0.9011, 0.707, 0.6599], ["N", 0.8197, 0.1881, 0.4766], ["N", 0.1818, 0.9204, 0.677], ["Al", 0.6225, 0.2314, 0.8434], ["N", 0.37, 0.4002, 0.9728], ["N", 0.8149, 0.2234, 0.734], ["Al", 0.4526, 0.183, 0.7166], ["N", 0.8573, 0.6238, 0.5467], ["Al", 0.2768, 0.2673, 0.6693], ["N", 0.6139, 0.5614, 0.9484], ["N", 0.1742, 0.582, 0.8505], ["Al", 0.3625, 0.8292, 0.4898], ["Al", 0.0852, 0.2849, 0.7199], ["Al", 0.2976, 0.9929, 0.7031], ["Al", 0.7464, 0.0345, 0.4704], ["Al", 0.0981, 0.2183, 0.8052], ["Al", 0.5719, 0.1756, 0.5577], ["Al", 0.1109, 0.6314, 0.7993], ["N", 0.3083, 0.5407, 0.5987], ["Al", 0.7396, 0.5165, 0.921], ["N", 0.0351, 0.6974, 0.6901], ["Al", 0.2378, 0.4578, 0.6386], ["Al", 0.976, 0.9358, 0.4921], ["Al", 0.0652, 0.4184, 0.5027], ["N", 0.9962, 0.946, 0.7384], ["Al", 0.1486, 0.6741, 0.5017], ["N", 0.1878, 0.5183, 0.5041], ["N", 0.7686, 0.4258, 0.5277], ["Al", 0.0755, 0.0947, 0.5708], ["Al", 0.9121, 0.7492, 0.924], ["N", 0.3035, 0.7732, 0.8865], ["Al", 0.8083, 0.0208, 0.5507]]}, "definitions": "The barrier for holes is the channel's valence edge less the insulator's, and that for electrons is the insulator's conduction edge less the channel's. By our own rule, the glass's valence edge passes over one filled level for every 20 anions, which in oxides usually puts it 0.2 to 0.7 eV under the highest, and with nitrogen can put it further. Its conduction edge passes over up to as many empty levels that are spread over fewer than ten atoms.", "run_times": ["r²SCAN and HSE06 on the channel's crystal in our DFT code (8 atoms): 279 s on 16 vCPUs (AMD EPYC).", "melt, quench and vibrations of the glass with PET-MAD, 6 runs (142 atoms): 3,089 to 3,964 s each on 4 vCPUs (AMD EPYC).", "r²SCAN relaxation of the glass in our DFT code, 6 runs (142 atoms): 77 to 174 s each on 16 vCPUs (AMD EPYC, Intel Xeon).", "levels of the glass in our DFT code, once with HSE06 and twice with dielectric-dependent PBE0, 6 runs (142 atoms): 147 to 551 s each on 16 vCPUs (AMD EPYC, Intel Xeon).", "melt and quench of the insulator on the channel with PET-MAD, 10 runs (298 atoms): 671 to 1,492 s each on 16 vCPUs (AMD EPYC, Intel Xeon).", "r²SCAN relaxation of the stack in our DFT code, 10 runs (298 atoms): 387 to 1,276 s each on 16 vCPUs (Intel Xeon)."]}